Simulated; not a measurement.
{"material": "amorphous B₄₅Si₃₂N₂₃ at 2.459 g/cm³", "nominal_atomic_percent": {"B": 45.0, "N": 23.0, "Si": 32.0}, "how_its_cells_were_made": "Learned potentials (NEPs) cooled 6 melts of about 100 atoms (starting temperature 3000 to 3400 K) at 6.6 to 29 K/ps, at the stated density. Of several coolings of each, the amorphous one of lowest energy was annealed by the learned potential PET-MAD. The amorphous ones were 6 from NEP89. VASP, in r²SCAN+rVV10 without spin, then relaxed each glass's atoms at 0 K. Springs hindered gas molecules from forming while it was hot. The density is an input. So fast a quench leaves far more dangling bonds than a real film has, and the composition may really crystallise or unmix.", "caution": "Some of these results are doubtful; see the notes after them.", "cell": "Number 1 of 6. One cell's values scatter about the glass's.", "atoms_in_the_cell": {"B": 45, "N": 23, "Si": 32}, "structure": {"method": "A learned potential's quench, last relaxed in r²SCAN+rVV10 by our DFT code.", "cubic_cell_side_angstrom": 10.486, "positions_angstrom": {"B": [[0.37, 1.86, 0.15], [4.21, 6.57, 9.62], [7.99, 2.61, 3.38], [7.14, 2.41, 0.29], [4.33, 3.15, 3.0], [1.26, 2.5, 8.1], [2.46, 1.39, 7.3], [4.24, 2.22, 9.87], [1.63, 0.62, 0.29], [0.31, 7.12, 9.99], [2.4, 6.45, 0.78], [7.05, 1.56, 4.35], [7.37, 0.93, 10.06], [8.82, 1.37, 4.3], [4.58, 7.45, 1.48], [5.27, 2.15, 8.39], [9.03, 8.46, 6.0], [4.67, 0.76, 0.47], [6.34, 0.68, 1.08], [7.93, 10.22, 4.6], [1.34, 2.6, 6.44], [3.0, 2.53, 5.99], [0.06, 0.52, 1.23], [8.87, 8.01, 0.77], [7.16, 5.11, 9.9], [7.31, 3.21, 1.86], [0.25, 6.98, 2.08], [5.77, 6.47, 6.1], [10.28, 2.13, 8.92], [3.55, 1.68, 2.93], [2.61, 3.65, 7.31], [2.15, 5.7, 6.05], [5.89, 10.35, 10.1], [4.68, 0.67, 9.22], [8.86, 3.82, 2.56], [9.43, 8.52, 8.66], [6.38, 0.69, 8.58], [8.42, 4.86, 3.85], [3.93, 2.46, 7.41], [7.02, 2.3, 8.89], [1.45, 10.23, 4.48], [2.83, 2.55, 8.68], [8.92, 8.28, 3.4], [0.28, 7.02, 7.36], [7.09, 6.88, 8.01]], "N": [[5.56, 6.7, 4.68], [4.94, 7.4, 0.05], [9.49, 7.73, 2.11], [9.48, 7.91, 4.71], [9.46, 9.93, 8.73], [6.68, 8.28, 8.21], [8.07, 9.57, 5.97], [2.73, 5.2, 7.36], [5.36, 8.28, 2.41], [0.84, 6.75, 8.67], [9.59, 7.83, 9.99], [0.91, 6.43, 6.14], [7.86, 9.29, 3.41], [7.51, 8.41, 0.72], [0.97, 6.75, 0.79], [0.83, 6.4, 3.29], [9.62, 7.91, 7.29], [2.99, 5.92, 10.06], [7.35, 6.16, 9.14], [2.92, 5.32, 4.85], [9.23, 5.16, 5.04], [7.07, 6.24, 6.67], [3.29, 6.72, 1.94]], "Si": [[2.43, 5.71, 3.19], [10.46, 0.56, 3.32], [4.81, 9.82, 5.75], [10.21, 0.5, 7.58], [9.8, 2.11, 5.95], [0.24, 3.8, 9.92], [6.54, 3.41, 5.25], [8.11, 4.83, 6.39], [3.12, 0.2, 1.61], [2.87, 10.37, 8.85], [1.81, 5.38, 8.91], [0.1, 2.62, 2.34], [6.74, 9.75, 7.17], [4.09, 3.85, 4.86], [6.29, 8.44, 9.94], [1.5, 9.96, 6.48], [8.66, 3.0, 7.84], [3.17, 0.88, 4.68], [2.65, 9.09, 3.41], [6.8, 9.31, 2.02], [9.25, 0.45, 10.15], [3.26, 8.67, 7.23], [4.22, 6.53, 7.55], [2.4, 2.53, 0.18], [5.58, 4.35, 1.97], [4.79, 8.18, 4.08], [10.37, 6.44, 4.76], [8.55, 4.09, 0.51], [5.92, 1.82, 2.69], [5.69, 3.62, 10.03], [2.41, 3.48, 2.25], [6.51, 5.57, 3.67]]}}, "density": {"method": "It's an input.", "g_per_cm3": 2.46}, "pressure": {"method": "The static pressure at that density, in r²SCAN+rVV10 by our DFT code.", "known_error": "It was within 1.5 GPa of VASP's in 19 films. It depends on the quench, and isn't a prediction of a deposited film's stress.", "gpa": -3.3}, "thermal_conductivity": {"method": "Calculated by the harmonic theory of Allen and Feldman, in r²SCAN+rVV10 without spin, by our plane-wave PAW DFT code. That relaxed the cell's atoms again at its volume, to 0.003 eV/Å, and found its force constants by perturbation theory, at 500 eV and the k-point (¼, ¼, ¼). They were interpolated to 4×4×4 wavevectors. The long-ranged forces of the Born charges are left out in this cell, and the levels there are smeared by 0.05 eV. A mode's diffusivity sums its couplings to the others by the heat flux, and we gave that sum's delta function a Gaussian's standard deviation of 1.7 meV, which is four spacings of the lower half of the modes. The modes have Bose–Einstein statistics, and the structure is frozen at every temperature. Anharmonicity, the long free paths of sound waves, any electrons' heat and a film's interfaces are left out.", "known_error": "It failed its check, and can read far too low. For 17 films of silicon nitride, silicon and carbon at room temperature, it gave a median 0.7 of the measured value, and 0.4 to 1.0 for eight in ten. It told them apart no better than one constant does. Hydrogenated silicon came out at a third of the measured value, and a bulk diamond-like carbon at under a tenth. Three carbon films read 0.8 to 1.5 at room temperature, and 0.4 to 0.9 at 100 K.", "cautions": ["Some of these results are doubtful; see the notes after them."], "at_300_k_w_per_m_k": 1.03, "along_x_y_and_z_at_300_k_w_per_m_k": [0.921, 0.724, 1.44], "by_temperature_w_per_m_k": {"100 K": 0.448, "150 K": 0.675, "200 K": 0.835, "250 K": 0.948, "300 K": 1.03, "400 K": 1.13, "500 K": 1.19, "600 K": 1.23}, "notes_on_the_results": {"cautions": ["In this cell, halving or doubling the Gaussian changes the value at 100 K by 16%.", "Its response to a field was very uneven, or off by over 10% by the program's estimate, so it was run again without the field."]}}, "notes_on_the_results": {"caution": ["Some or all of this glass's cells have partly unmixed, into domains about as wide as a cell. So the values can depend on the cell's size, and needn't be a uniform glass's."]}, "run_times": ["r²SCAN+rVV10 relaxation, perturbation theory with a field and Allen–Feldman sums in our DFT code (100 atoms): 606 s on 16 vCPUs (AMD EPYC).", "r²SCAN+rVV10 relaxation, perturbation theory and Allen–Feldman sums in our DFT code (100 atoms): 357 s on 16 vCPUs (AMD EPYC)."]}